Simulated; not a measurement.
{"film": "amorphous In–Ga–Zn oxide (In:Ga:Zn = 5:1:6)", "defect": "an oxygen vacancy", "method": "Plane-wave PAW DFT in VASP 6.6.1, with the potentials In_d, Ga_d_GW, Zn, O and H, at 450 eV, in a periodic amorphous cell of about 72 metal atoms, made self-consistent at the one k-point (¼, ¼, ¼). Each run begins with a rough one in PBEsol, which in a charged cell gives a BRMIX warning, as it starts from neutral atoms. Every run is a single point at a structure that r²SCAN relaxed in our DFT code, in a cell that a learned potential had quenched. A defect's structure is a minimum from a search about one site. It needn't be the lowest there, nor its charge the stable one. The cell has one defect for about 100 O, and a uniform background cancels any charge. Its O are matched to the perfect film's by the least movement, which also names any vacant site, and a distance from the defect is from the nearest of that site and its H. The O K edge is the absorption of X-rays by one O's 1s electron, in the dipole approximation, as the mean of three polarisations. The cell is made self-consistent, without spin, with a whole 1s electron or half of one taken from that O and from the cell, in the meta-GGA r²SCAN or LAK. With that density held, the empty levels are found at four special k-points. A line's energy is its level, plus the cost in total energy of the whole hole in the same functional, plus one constant for each method, which puts crystalline ZnO's highest peak at 537.6 eV, the median of seven published spectra, which span 1.1 eV. Lines are Gaussians, 1 eV wide at half height, and there are no vibrations or excitations of a second electron. Everything is for 528 to 548 eV. The edge is where the cross-section first reaches 0.25 Mb, the mean energy is weighted by it, and a peak is a maximum that stands out by 3% of the highest. An initial-state shift is the depth of r²SCAN's 1s level with no hole, less the mean in the perfect cell. For that, the levels of the half of the atoms that lie furthest from the defect are aligned with the perfect cell's. The O is the hydroxyl's, or at a vacancy the one within 4 Å whose level the vacancy changes most, up or down. It's compared with the O at the same site of the perfect film. A film's spectrum would be the mean over all its O. In, Ga and Zn count as bonded to O within 2.65, 2.35 and 2.5 Å, and to H within 2.45, 2.2 and 2.25, and H to O within 1.3.", "film's_making": "The film is modelled by 7 cubic, periodic and stoichiometric cells of 162 atoms, with no surface and no hydrogen of their own. A learned potential cooled each from a melt, at 10 K/ps from 1,900 to 700 K, at no pressure. 1 more of this film's cells was dropped for beginning to crystallise. r²SCAN relaxed the cells to zero pressure, though a cube keeps a shear stress of about 1 GPa, and aged them: it put a vacancy (neutral, and +2) or a proton at each O, or a hydride beside each metal atom, relaxed, undid that and relaxed again, and kept any form that was over 0.04 eV lower with no O–O or metal–metal bond. A wider search can still find lower ones. A sputtered or ALD film isn't made so, and its structure may differ.", "known_errors": "At three sites in r²SCAN with a whole hole, a 3×3×3 mesh in place of the four k-points changed the cross-section by 1% on average, and moved the edge and peaks by at most 0.1 eV, though a faint peak can come or go. No larger cell was tried, and no second code has repeated a spectrum.", "lab_check": "Six measured peaks of crystalline β-Ga₂O₃, In₂O₃ and Mg(OH)₂ were compared with our nearest ones. On the scale that we had fixed beforehand, from the highest peaks of ZnO and MgO, r²SCAN's with a whole hole were 1.0 eV off on average, or 30% of the peaks' spacing, which misses our bar of 15%. That matched different peaks of MgO, so after seeing the spectra we set the scale here on ZnO alone. On it the miss is 0.5 eV (15%) with a whole hole in either functional, which is no fresh test. Half a hole does as well on the oxides, but gives no separate first peak in the hydroxide. The heights weren't checked, and we found no measured spectrum of a film like these or of a defect.", "series": "O K edges: oxygen vacancies in amorphous In–Ga–Zn oxide (In:Ga:Zn = 5:1:6)", "cell": {"name": "cell 6, site 133", "atoms_with_no_defect": "In30 Ga6 Zn36 O90", "side_Å": 12.75, "film's_density_g/cm³": 6.14}, "charge": "0", "metals_about_the_vacant_site_in_the_perfect_film": "In3", "atoms_within_4_Å_of_the_defect_or_described_below,_by_their_numbers_in_this_cell,_xyz_in_Å": "the vacant site: 0.00 0.00 0.00; In 20: 1.45 -0.35 0.20; In 9: -0.51 -0.92 -1.93; O 83: 1.65 1.31 1.44; In 19: -0.29 1.67 1.91; O 113: -2.56 -0.13 -1.38; O 160: -0.34 -0.17 2.97; O 154: -2.25 1.72 1.11; O 141: 2.60 -0.25 -1.56; O 81: -1.42 -2.65 -0.59; O 146: -1.02 2.51 -1.77; O 108: 2.43 -1.65 1.65; In 23: -3.42 0.10 0.50; Zn 71: 0.88 -1.83 2.85; O 73: -2.70 -1.38 1.86; In 16: 1.57 1.40 -2.92; Ga 32: -1.69 -2.95 1.19; O 135: 2.31 2.46 -1.37; O 127: 1.09 -2.41 -2.56; Zn 61: -1.70 3.37 -0.14; O 136: 0.02 3.70 0.97; O 76: 0.45 -0.11 -3.84", "about_this_form": ["In r²SCAN this form's highest filled level lies 0.3 to 0.7 eV under the conduction edge. ", "The film doesn't go back once this defect is undone, so its changes include a lasting rearrangement."], "O": "atom 83", "is": "the most changed O within 4 Å", "neighbours_(and_how_many_O_each_metal_has)": "In at 2.03 Å (5 O), In at 2.08 Å (3 O), In at 2.09 Å (5 O)", "from_the_defect_Å": 2.55, "in_the_perfect_film": "In at 2.06 Å (5 O), In at 2.07 Å (6 O), In at 2.11 Å (6 O)", "moved_from_there_Å": 0.49, "initial-state_shift_in_r²SCAN_eV": -0.18, "of_which_the_change_from_the_perfect_film_eV": 0.5, "absorption_in_the_perfect_film": {"cross-section_in_Mb_at_every_0.5_eV_from_528_eV": {"r²SCAN, whole hole": "0.00 0.00 0.00 0.00 0.02 0.06 0.14 0.30 0.59 0.85 0.85 0.78 0.73 0.64 0.55 0.53 0.58 0.62 0.69 0.73 0.69 0.68 0.67 0.63 0.58 0.56 0.56 0.53 0.46 0.38 0.32 0.33 0.35 0.38 0.41 0.42 0.38 0.35 0.34 0.34 0.33", "r²SCAN, half a hole": "0.00 0.00 0.01 0.02 0.06 0.11 0.18 0.36 0.63 0.78 0.82 0.85 0.82 0.73 0.64 0.65 0.68 0.72 0.78 0.78 0.78 0.81 0.82 0.79 0.77 0.76 0.73 0.66 0.55 0.45 0.41 0.42 0.43 0.45 0.48 0.47 0.43 0.41 0.41 0.38 0.35", "LAK, whole hole": "0.00 0.00 0.00 0.01 0.02 0.07 0.16 0.33 0.59 0.80 0.77 0.74 0.73 0.65 0.56 0.53 0.57 0.61 0.68 0.72 0.67 0.65 0.64 0.61 0.56 0.54 0.55 0.51 0.45 0.37 0.32 0.32 0.35 0.38 0.41 0.40 0.36 0.34 0.34 0.33 0.33"}, "peaks_in_eV_(and_Mb)": {"r²SCAN, whole hole": "532.7 (0.88), 537.4 (0.73), 545.3 (0.42)", "r²SCAN, half a hole": "533.6 (0.85), 538.9 (0.82), 545.2 (0.49)", "LAK, whole hole": "532.6 (0.81), 537.4 (0.72), 545.2 (0.41)"}, "edge_eV": {"r²SCAN, whole hole": 531.37, "r²SCAN, half a hole": 531.23, "LAK, whole hole": 531.3}, "mean_energy_eV": {"r²SCAN, whole hole": 538.48, "r²SCAN, half a hole": 538.63, "LAK, whole hole": 538.47}}, "absorption_with_the_defect": {"cross-section_in_Mb_at_every_0.5_eV_from_528_eV": {"r²SCAN, whole hole": "0.00 0.00 0.00 0.00 0.03 0.11 0.27 0.46 0.65 0.71 0.71 0.72 0.70 0.64 0.62 0.58 0.55 0.53 0.53 0.58 0.59 0.58 0.55 0.50 0.54 0.59 0.60 0.56 0.48 0.46 0.48 0.50 0.48 0.48 0.47 0.41 0.38 0.38 0.37 0.35 0.34", "r²SCAN, half a hole": "0.00 0.00 0.00 0.03 0.09 0.21 0.37 0.55 0.65 0.71 0.79 0.83 0.76 0.74 0.76 0.74 0.70 0.64 0.64 0.63 0.63 0.64 0.60 0.61 0.66 0.71 0.72 0.64 0.57 0.58 0.62 0.59 0.57 0.57 0.52 0.48 0.47 0.44 0.42 0.40 0.38", "LAK, whole hole": "0.00 0.00 0.00 0.01 0.04 0.13 0.29 0.49 0.67 0.69 0.66 0.68 0.67 0.63 0.60 0.56 0.53 0.51 0.52 0.56 0.57 0.58 0.54 0.49 0.52 0.57 0.57 0.53 0.46 0.45 0.47 0.50 0.48 0.47 0.46 0.39 0.37 0.37 0.36 0.34 0.33"}, "peaks_in_eV_(and_Mb)": {"r²SCAN, whole hole": "533.6 (0.73), 537.8 (0.59), 540.9 (0.60), 543.5 (0.50)", "r²SCAN, half a hole": "533.4 (0.83), 535.0 (0.76), 540.8 (0.72), 543.0 (0.62)", "LAK, whole hole": "532.3 (0.70), 538.4 (0.58), 540.7 (0.57), 543.5 (0.50)"}, "edge_eV": {"r²SCAN, whole hole": 530.94, "r²SCAN, half a hole": 530.64, "LAK, whole hole": 530.88}, "mean_energy_eV": {"r²SCAN, whole hole": 538.68, "r²SCAN, half a hole": 538.69, "LAK, whole hole": 538.65}}, "change_from_the_perfect_film_eV": {"edge": {"r²SCAN, whole hole": -0.43, "r²SCAN, half a hole": -0.59, "LAK, whole hole": -0.42}, "mean energy": {"r²SCAN, whole hole": 0.2, "r²SCAN, half a hole": 0.06, "LAK, whole hole": 0.17}}, "run_times": ["r²SCAN ground state, with core levels and field gradients, in VASP, 2 runs (161 to 162 atoms): 406 to 634 s each on 16 vCPUs (AMD EPYC, Intel Xeon).", "r²SCAN single point with a core hole, and its absorption at that density, in VASP, 2 runs (161 to 162 atoms): 2,582 to 2,921 s each on 16 vCPUs (AMD EPYC, Intel Xeon).", "r²SCAN single point with half a core hole, and its absorption at that density, in VASP, 2 runs (161 to 162 atoms): 1,860 to 2,304 s each on 16 vCPUs (AMD EPYC).", "LAK single point with a core hole, and its absorption at that density, in VASP, 2 runs (161 to 162 atoms): 1,892 to 2,603 s each on 16 vCPUs (AMD EPYC).", "LAK ground state, with core levels and field gradients, in VASP, 2 runs (161 to 162 atoms): 693 to 987 s each on 16 vCPUs (AMD EPYC, Intel Xeon)."]}